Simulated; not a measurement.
{"formula": "K3RhCl6", "space_group": "P2_1/c", "property": "band gap", "method": {"name": "HSE06, without phonons or spin–orbit coupling, but for the values that name the coupling", "program": "dft", "known_error": "In our tests on 13 compounds of Ru, Rh or Os without moments, to which it gave under 2.3 eV, HSE06's gap was always wider than the measured one, by 0.35 eV on average."}, "notes": ["If this gap lies between the filled and the empty d levels of Rh, excitations within that shell can absorb light far below it.", "Coordinates of k are in the reciprocal axes of the conventional cell."], "values": {"band_gap_eV": 3.42, "gap_type": "direct", "valence_top_at": "zone-boundary point k = (0.5, 0.5, −0.5)", "conduction_bottom_at": "zone-boundary point k = (0.5, 0.5, −0.5)", "least_direct_gap_eV": 3.42, "band_gap_with_spin_orbit_eV": 3.35}, "structure": {"cell": {"a": 12.427, "b": 7.39, "c": 11.743, "beta": 108.12}, "sites": [["K", "4e", 0.0984, 0.0431, 0.3588], ["K", "4e", 0.3168, 0.5696, 0.2648], ["K", "4e", 0.3181, 0.0678, 0.1146], ["Rh", "2a", 0, 0, 0], ["Rh", "2d", 0.5, 0, 0.5], ["Cl", "4e", 0.0928, 0.2391, 0.603], ["Cl", "4e", 0.1188, 0.0024, 0.8786], ["Cl", "4e", 0.1239, 0.6899, 0.641], ["Cl", "4e", 0.3511, 0.6943, 0.0055], ["Cl", "4e", 0.3586, 0.2065, 0.3965], ["Cl", "4e", 0.4999, 0.131, 0.6827]], "relaxed_in": "r²SCAN+rVV10", "starting_structure": "a calculated one from the Materials Project"}, "ground_state": {"method": "r²SCAN+rVV10", "program": "dft", "energy_above_hull_meV_per_atom": 0, "band_gap_eV": 2.05, "magnetic_order": "none"}, "notes_on_the_results": {"notes": ["The valence bands are as high at the zone-boundary point k = (0, 0.5, 0.5), to within 0.01 eV.", "The gap with spin–orbit coupling is HSE06's, less the 0.07 eV that the coupling takes from the gap in r²SCAN on this structure."]}, "run_times": {"this_property": ["HSE06 single point with band energies (40 atoms, 9 k-points, bands at 7 k-points): 43 s on 32 vCPUs (AMD EPYC).", "r²SCAN single point, 2 runs (40 atoms): 11 s (12 k-points) and 22 s (36 k-points) on 16 vCPUs (AMD EPYC).", "r²SCAN single point with band energies, 2 runs (40 atoms, 12 k-points): 18 s (bands at 10 k-points) and 43 s (bands at 57 k-points) on 16 vCPUs (AMD EPYC).", "r²SCAN+SOC single point with band energies (40 atoms, 12 k-points, with a search for the band edges over many further k-points): 49 s on 16 vCPUs (AMD EPYC).", "Together these used 61 vCPU-minutes.", "Of these, the runs added for a study of the band edges with spin–orbit coupling (methods run: r²SCAN, r²SCAN+SOC) used 38 vCPU-minutes.", "A calculation may also rest on runs that weren't added for it."]}}